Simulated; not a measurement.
{"formula": "SrCaTi2O6", "space_group": "Pmc2_1", "property": "band gap under pressure", "method": {"name": "r²SCAN, from cells of slightly less and more volume with the shape and atoms relaxed, at 0 K", "program": "dft", "known_error": "In our tests of r²SCAN on nine mostly stiff crystals without moments, the gap's dE/d ln V was on average 1.0 eV from the measured one and its dE/dP 7 meV per GPa, though a soft crystal's error per GPa can be many times that."}, "notes": ["The remaining notes are on the crystal's structure and ground state.", "The gap in r²SCAN is typically 20 to 30% too narrow, by our tests."], "caution": "Some of these results are doubtful; see the notes after them.", "structure": {"cell": {"a": 7.712, "b": 5.474, "c": 5.499}, "sites": [["Sr", "2a", 0, 0.2512, 0], ["Ca", "2b", 0.5, 0.2449, 0.0496], ["Ti", "4c", 0.255, 0.2541, 0.5239], ["O", "2a", 0, 0.2049, 0.5101], ["O", "2b", 0.5, 0.3168, 0.4894], ["O", "4c", 0.2286, 0.4738, 0.2286], ["O", "4c", 0.287, 0.0289, 0.783]], "relaxed_in": "r²SCAN", "starting_structure": "a calculated one from the Alexandria database"}, "values": {"gap_slope_with_pressure_meV_per_GPa": null, "gap_slope_with_log_volume_eV": null, "least_direct_gap_slope_with_log_volume_eV": null, "hydrostatic_bulk_modulus_GPa": 157}, "ground_state": {"method": "r²SCAN", "program": "dft", "energy_above_hull_meV_per_atom": 13, "band_gap_eV": 2.76, "magnetic_order": "none"}, "notes_on_the_results": {"notes": ["With 2% less and more volume (steps of 0.02 in ln V), and the shape and atoms relaxed, the pressure changes by +3.39 and −2.88 GPa, which is a bulk modulus of 157 GPa. Each 1% of volume changes a by 0.22%, b by 0.34% and c by 0.44%.", "The r²SCAN gap changes by −22 meV when squeezed and by +44 meV when stretched. Those make no single slope. The squeezed side alone gives a dE/d ln V of 1.11 eV and the stretched side 2.19, and neither counts as a result.", "The least direct gap changes by −24 meV when squeezed and by +45 meV when stretched. Those make no single slope. The squeezed side alone gives a dE/d ln V of 1.18 eV and the stretched side 2.26, and neither counts as a result."]}, "run_times": {"this_property": ["r²SCAN relaxation in a fixed cell, 6 runs (20 atoms, 200 k-points): from 40 s (2 steps) to 73 s (6 steps) on 16 vCPUs (Intel Xeon), summing to 5.2 min.", "r²SCAN single point with band energies, 2 runs (20 atoms, 36 k-points, bands at 55 k-points): 18 to 19 s each on 16 vCPUs (Intel Xeon).", "r²SCAN single point with band energies (20 atoms, 36 k-points, bands at 41 k-points): 43 s on 4 vCPUs (Intel Xeon).", "Together these used 96 vCPU-minutes."]}}